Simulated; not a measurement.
{"formula": "AgBiZnF6", "space_group": "P-31c", "property": "relaxed structure and formation energy", "method": {"name": "r²SCAN", "program": "dft", "known_error": "On oxides and halides in our tests, it missed measured formation enthalpies by 0.07 eV per atom and volumes by 1% on average. Its competing phases and elements may have used any of our builds. Put on one zero, their energies agreed within 0.13 meV per atom in nine of ten, but about one magnetic run in fifty ended in another state."}, "notes": ["A learned potential took the relaxation's first steps, and DFT finished it. No distortion of lower symmetry was looked for, except any that an order of spins or orbitals brings, so the crystal may be unstable against one.", "The values with spin–orbit coupling rest on a further run, with no atom moved. All the others leave it out. In our tests on four compounds of Pb, formation energies lay 0.12 eV per atom below measured enthalpies on average without the coupling, and 0.03 below with it.", "The hull is built from a list of measured and predicted phases of these elements, in the same method. Most of those were relaxed by a learned potential and then loosely by DFT, which in a few left the potential's cell as it was.", "In our tests the cohesive energies of 22 transition metals missed by 0.4 eV per atom on average, and a compound carries its elements' errors in proportion.", "Without spin–orbit coupling, which lowers free atoms of Tl, Pb, Bi and Po, the cohesive energy is too high.", "The formation energy is relative to fcc Ag, rhombohedral Bi, hcp Zn and F₂ molecules.", "Our list of phases has no other structure of this formula, so none was compared.", "r²SCAN puts Cu's and Ag's filled d levels too high, so such a compound's gap is typically 1 to 2 eV too narrow, and can close.", "With spin–orbit coupling a gap in r²SCAN is usually too narrow, so it needn't be nearer the real one than the gap without."], "structure": {"cell": {"a": 5.835, "c": 9.334}, "sites": [["Ag", "2b", 0, 0, 0], ["Bi", "2c", "1/3", "2/3", 0.25], ["Zn", "2d", "2/3", "1/3", 0.25], ["F", "12i", 0.0307, 0.3795, 0.6336]], "relaxed_in": "r²SCAN", "before_relaxation": {"source": "a calculated one from the Alexandria database", "space_group": "P-31c", "cell": {"a": 5.89, "c": 9.798}, "sites": [["Ag", "2b", 0, 0, 0], ["Bi", "2c", "1/3", "2/3", 0.25], ["Zn", "2d", "2/3", "1/3", 0.25], ["F", "12i", 0.027, 0.3775, 0.6364]]}}, "values": {"formation_energy_eV_per_atom": -2.197, "energy_above_hull_meV_per_atom": 95, "cohesive_energy_eV_per_atom": 3.52, "band_gap_eV": 3.19, "gap_is_direct": true, "least_direct_gap_eV": 3.19, "density_g_per_cm3": 5.99, "volume_Å3_per_atom": 15.29, "magnetic_order": "none", "formation_energy_with_spin_orbit_eV_per_atom": -2.131, "band_gap_with_spin_orbit_eV": 2.73, "least_direct_gap_with_spin_orbit_eV": 2.73, "dimensions_of_bonding": 3, "is_polar": false, "nearest_neighbours_Å": {"Zn–F": 2.04, "Bi–F": 2.28, "Ag–F": 2.47}, "neighbours": {"Ag": "6 F at 2.47 Å [AgF₆ octahedron, angles 83 to 97°]", "Bi": "6 F at 2.28 Å [BiF₆ octahedron, angles 72 to 99°]", "Zn": "6 F at 2.04 Å [ZnF₆ octahedron, angles 83 to 94°]", "F": "1 Zn at 2.04 Å, 1 Bi at 2.28 Å and 1 Ag at 2.47 Å"}, "shortest_distances_of_other_pairs_Å": {"Bi–Zn": 3.37}, "lowest_mixture_of_other_formulas": [{"formula": "AgBi4F13", "space_group": "I-4", "share_of_atoms": 0.5, "formation_energy_eV_per_atom": -2.462, "structure_is_by_analogy": true}, {"formula": "AgZnF3", "space_group": "R-3c", "share_of_atoms": 0.417, "formation_energy_eV_per_atom": -2.028, "structure_is_by_analogy": true}, {"formula": "ZnF2", "space_group": "P4_2/mnm", "share_of_atoms": 0.083, "formation_energy_eV_per_atom": -2.591, "structure_is_from": "the Materials Project"}], "energy_above_that_mixture_meV_per_atom": 95}, "notes_on_the_results": {"notes": ["Through its 6 F, Ag shares corners with 6 Bi and 6 Zn. Through its 6 F, Bi shares edges with 3 Zn, and corners with 6 Ag. Through its 6 F, Zn shares edges with 3 Bi, and corners with 6 Ag.", "No moments survive from a start with parallel spins.", "The band gap is direct, at Γ."]}, "run_times": {"relaxation_and_ground_state": ["The learned potential PET-MAD, first guess at the structure, which DFT may not use (18 atoms): 12 s on 4 vCPUs (AMD EPYC).", "r²SCAN single point, 3 runs (18 atoms): from 10 s (24 k-points) to 22 s (196 k-points) on 4 vCPUs (AMD EPYC), summing to 49 s.", "r²SCAN relaxation (18 atoms, 48 k-points, 8 steps): 23 s on 4 vCPUs (AMD EPYC).", "r²SCAN single point with band energies (18 atoms, 48 k-points, bands at 50 k-points): 9 s on 16 vCPUs (AMD EPYC).", "r²SCAN single point with band energies (18 atoms, 48 k-points, bands at 4 k-points): 10 s on 4 vCPUs (AMD EPYC).", "r²SCAN+SOC single point with band energies, 2 runs (18 atoms, 24 k-points): 13 s (bands at 10 k-points) and 41 s (with a search for the band edges over many further k-points) on 16 vCPUs (AMD EPYC).", "Together these used 23 vCPU-minutes."]}}